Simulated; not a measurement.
{"formula": "Nb5Te4", "space_group": "I4/m", "property": "electron–phonon coupling and superconductivity", "method": {"name": "An attempt at harmonic phonons and their coupling to the electrons by linear response in r²SCAN, without spin–orbit coupling, and then at the isotropic Eliashberg equations, with an assumed μ* of 0.13, the conventional value (arXiv:cond-mat/9604124), which we take at the phonons' root mean square energy", "program": "dft", "known_error": "In our tests, several metals that have been made had an imaginary phonon in PBEsol, and of the 48 that didn't, three had one in r²SCAN."}, "notes": ["The DFT code relaxed the crystal again in r²SCAN, where its volume is the same. Linear response gave its harmonic phonons and their coupling to the electrons, on a mesh that stands for a supercell 11 Å wide. The electrons' smearing of 0.4 eV, with which the phonons were calculated, can hide a weak charge-density wave. For the sums over the Fermi surface, the phonons and their coupling were interpolated onto a much denser mesh.", "The remaining notes are on the crystal's structure and ground state.", "A real form can lie above another if it is made at high pressure or temperature. DFT can also misrank two forms, as r²SCAN puts rutile above anatase, and hcp Co above bcc."], "caution": "Some of these results are doubtful; see the notes after them.", "structure": {"cell": {"a": 10.377, "c": 3.709}, "sites": [["Nb", "2a", 0, 0, 0], ["Nb", "8h", 0.3131, 0.382, 0], ["Te", "8h", 0.0624, 0.2844, 0]], "relaxed_in": "r²SCAN", "starting_structure": "a measured one from the Crystallography Open Database"}, "values": {"electron_phonon_coupling_lambda": null, "superconducting_temperature_K": null}, "ground_state": {"method": "r²SCAN", "program": "dft", "energy_above_hull_meV_per_atom": 17, "magnetic_order": "none"}, "notes_on_the_results": {"notes": ["No value is given. In r²SCAN it has an imaginary harmonic phonon, of 6.7i meV at q = (0.5, 0, 0.5) in the reciprocal axes of the cell that is given. The crystal may distort, or be held by its atoms' own motion, or the functional may be wrong. In that phonon, Nb has 69% of the atoms' mean square displacement and Te 31%. That displacement is 69% along c and 31% in the plane of a and b. Of the mean square motion between Nb and its nearest neighbours (Te and Nb), 22% is along the bonds and the rest across them. There were 2 runs, in which the phonons' mesh, the k-points and the Fermi surface's mesh stood for supercells of the following widths. At 11, 33 and 82 Å, some phonons came out imaginary between the calculated wavevectors, and λ was 0.64. At 18, 37 and 92 Å, a calculated phonon was imaginary, at 6.7i meV. The last run that gave numbers is the one at 11, 33 and 82 Å.", "The run's numbers follow all the same. They may be far off.", "Coupling: λ = 0.64, with 0.53 states per eV per atom at r²SCAN's Fermi level. The density of states is averaged over much less than 0.1 eV, and a mean over that range differs from it. The phonons that couple have a logarithmic mean of 11.3 meV and a root mean square of 15.4 meV, so λ⟨ω²⟩ = 152 meV². That product goes inversely as the mass of the atoms that move, so it weighs light atoms most, and compares the strength of scattering only between crystals of like masses. The highest phonon is 30.0 meV.", "Phonons under 11.7 meV give half of λ. By wavevector, the 35% of the zone that couples most strongly gives half. The three lowest of the 27 branches give 36%. By the atoms that move, Nb gives 0.35 and Te gives 0.30.", "Transition: the isotropic Eliashberg equations give 2.3 K with an assumed repulsion of μ* = 0.13 at the phonons' root mean square energy, 3.3 K with 0.10 and 1.5 K with 0.16. McMillan's formula gives 2.7 K, and Allen and Dynes's 2.8 K.", "The anisotropic equations, which let the gap vary over the Fermi surface as it can in a clean crystal, and follow the density of states away from the Fermi level, give 2.7 K. At a quarter of that temperature, the middle 90% of the states at the Fermi level have gaps of 0.28 to 0.54 meV, a spread of 71% of their mean.", "The coupling makes the electrons 1 + λ = 1.64 times as heavy, and with that their heat capacity over the temperature is γ = 18.36 mJ/(mol K²) per formula unit. The bands alone give a plasma energy of E = 2.8 eV and a Fermi speed of v = 0.36 × 10⁶ m/s, in the mean over directions. Without defects, the London penetration depth is then ħc√(1 + λ)/E = 90 nm. Mitrović's fit gives a superconducting gap of Δ = 0.359 meV for the isotropic transition, and so a coherence length of ħv/(πΔ(1 + λ)) = 126 nm.", "With an eighth of the points on the mesh for the Fermi surface, λ comes out within 1%, and the transition within 0.1 K. The full mesh's density of states is within 3% of the converged one. These numbers are from the run at 11, 33 and 82 Å. The phonons were calculated directly at none of the wavevectors that would double the primitive cell, so an instability there could be missed. The usual correction of the interpolated phonons, from a finer mesh of k-points, couldn't be had, so they are interpolated plainly, which can put λ a fifth or more off.", "The remaining notes are on the crystal's structure and ground state.", "The crystal lies 17 meV per atom above another structure of this formula, one from the Materials Project in space group I4/m too, with much the same sites but 8% larger in volume."]}, "run_times": {"this_property": ["r²SCAN single point (9 atoms, 48 k-points): 7 s on 4 vCPUs (AMD EPYC).", "r²SCAN single point (9 atoms, 648 k-points): 11 s on 16 vCPUs (AMD EPYC).", "r²SCAN relaxation (9 atoms, 180 k-points, 2 steps): 6 s on 16 vCPUs (AMD EPYC).", "r²SCAN DFPT electron–phonon coupling with its ground state, Boltzmann resistivity and Eliashberg equations (9 atoms, 9×9×9 k-mesh, 3×3×3 q-mesh, 22×22×22 fine k- and q-mesh): 2.7 h on 60 vCPUs (Intel Xeon).", "r²SCAN DFPT electron–phonon coupling with its ground state, Boltzmann resistivity and Eliashberg equations, stopped early after an imaginary phonon (9 atoms, 192 k-points, 24-point q-mesh): 3.0 min on 60 vCPUs (Intel Xeon).", "Together these used 168 vCPU-hours."]}}